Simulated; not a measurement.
{"formula": "C13H18N6O", "space_group": "P-1", "property": "electric field gradients and quadrupole couplings", "method": {"name": "r²SCAN+rVV10", "program": "dft", "known_error": "In our tests on 74 crystals, 83 quadrupole couplings of various elements lay typically 10% from the measured ones, and within 25% four times in five, though small ones can be far off."}, "notes": ["The gradients are for atoms at rest. Vzz is the tensor's principal value of largest size. A coupling is the size of eQVzz/h, for the isotope's tabulated quadrupole moment Q (Stone, IAEA, INDC(NDS)-0833, 2021). A site's number counts its element's sites in the structure's order.", "Our tests had no ²H, and no ¹⁴N in a molecule. Where water or a CH₃, NH₃ or NH₄ group turns, a measured coupling is an average, and can be far smaller.", "The remaining notes are on the crystal's structure and ground state.", "In a crystal of molecules, the gap in r²SCAN+rVV10 was typically 35 to 45% narrower than by G₀W₀ in our tests."], "caution": "Some of these results are doubtful; see the notes after them.", "structure": {"cell": {"a": 9.363, "b": 9.374, "c": 9.419, "alpha": 82.58, "beta": 63.58, "gamma": 61.54}, "sites": [["C", "2i", 0.0211, 0.1683, 0.404], ["C", "2i", 0.0581, 0.4218, 0.3274], ["C", "2i", 0.1221, 0.4618, 0.6502], ["C", "2i", 0.2023, 0.7777, 0.8794], ["C", "2i", 0.2233, 0.9952, 0.699], ["C", "2i", 0.2203, 0.7369, 0.0184], ["C", "2i", 0.252, 0.9536, 0.9581], ["C", "2i", 0.2971, 0.1995, 0.3212], ["C", "2i", 0.2847, 0.0868, 0.9678], ["C", "2i", 0.3106, 0.323, 0.9006], ["C", "2i", 0.3345, 0.3287, 0.2822], ["C", "2i", 0.4184, 0.3545, 0.6045], ["C", "2i", 0.4616, 0.331, 0.7469], ["H", "2i", -0.0064, 0.8641, 0.6941], ["H", "2i", 0.0989, 0.0563, 0.4432], ["H", "2i", 0.1123, 0.7598, 0.4996], ["H", "2i", 0.0961, 0.1072, 0.7273], ["H", "2i", 0.1455, 0.3358, 0.6481], ["H", "2i", 0.184, 0.7184, 0.8024], ["H", "2i", 0.2433, 0.9114, 0.6138], ["H", "2i", 0.1898, 0.4426, 0.9312], ["H", "2i", 0.2122, 0.6369, 0.0871], ["H", "2i", 0.3267, 0.0801, 0.0616], ["H", "2i", 0.3331, 1.0266, 0.6482], ["H", "2i", 0.3276, 0.8248, 0.216], ["H", "2i", 0.3519, 0.3008, 0.9972], ["H", "2i", 0.3763, 0.0717, 0.3286], ["H", "2i", 0.4238, 0.2415, 0.5762], ["H", "2i", 0.4595, 0.3297, 0.2516], ["H", "2i", 0.4769, 0.4347, 0.7679], ["H", "2i", 0.4743, 0.629, 0.4969], ["O", "2i", 0.3732, 0.8155, 0.2955], ["N", "2i", 0.1209, 0.2602, 0.3501], ["N", "2i", 0.186, 0.466, 0.2877], ["N", "2i", 0.2225, 0.9151, 0.8421], ["N", "2i", 0.2454, 0.4954, 0.6338], ["N", "2i", 0.2514, 0.8462, 0.0659], ["N", "2i", 0.267, 0.2018, 0.8781]], "relaxed_in": "r²SCAN+rVV10", "starting_structure": "a measured one from the Crystallography Open Database"}, "values": {"sites": {"C1": {"Vzz_1e21_V_per_m2": 3.73, "asymmetry": 0.2}, "C2": {"Vzz_1e21_V_per_m2": -1.78, "asymmetry": 0.65}, "C3": {"Vzz_1e21_V_per_m2": 3.28, "asymmetry": 0.06}, "C4": {"Vzz_1e21_V_per_m2": -2.61, "asymmetry": 0.29}, "C5": {"Vzz_1e21_V_per_m2": 3.72, "asymmetry": 0.06}, "C6": {"Vzz_1e21_V_per_m2": -2.24, "asymmetry": 0.47}, "C7": {"Vzz_1e21_V_per_m2": -1.77, "asymmetry": 0.62}, "C8": {"Vzz_1e21_V_per_m2": -2.46, "asymmetry": 0.35}, "C9": {"Vzz_1e21_V_per_m2": 2.94, "asymmetry": 0.09}, "C10": {"Vzz_1e21_V_per_m2": 2.18, "asymmetry": 0.25}, "C11": {"Vzz_1e21_V_per_m2": -1.68, "asymmetry": 0.62}, "C12": {"Vzz_1e21_V_per_m2": 2.06, "asymmetry": 0.42}, "C13": {"Vzz_1e21_V_per_m2": 3.05, "asymmetry": 0.26}, "H1": {"Vzz_1e21_V_per_m2": 2.78, "asymmetry": 0.08, "isotope": "2H", "quadrupole_coupling_size_MHz": 0.192, "highest_NQR_line_MHz": 0.148}, "H2": {"Vzz_1e21_V_per_m2": 2.76, "asymmetry": 0.1, "isotope": "2H", "quadrupole_coupling_size_MHz": 0.191, "highest_NQR_line_MHz": 0.148}, "H3": {"Vzz_1e21_V_per_m2": 2.7, "asymmetry": 0.08, "isotope": "2H", "quadrupole_coupling_size_MHz": 0.186, "highest_NQR_line_MHz": 0.143}, "H4": {"Vzz_1e21_V_per_m2": 2.72, "asymmetry": 0.08, "isotope": "2H", "quadrupole_coupling_size_MHz": 0.188, "highest_NQR_line_MHz": 0.144}, "H5": {"Vzz_1e21_V_per_m2": 2.65, "asymmetry": 0.08, "isotope": "2H", "quadrupole_coupling_size_MHz": 0.183, "highest_NQR_line_MHz": 0.141}, "H6": {"Vzz_1e21_V_per_m2": 2.76, "asymmetry": 0.11, "isotope": "2H", "quadrupole_coupling_size_MHz": 0.19, "highest_NQR_line_MHz": 0.148}, "H7": {"Vzz_1e21_V_per_m2": 2.72, "asymmetry": 0.08, "isotope": "2H", "quadrupole_coupling_size_MHz": 0.188, "highest_NQR_line_MHz": 0.145}, "H8": {"Vzz_1e21_V_per_m2": 2.68, "asymmetry": 0.05, "isotope": "2H", "quadrupole_coupling_size_MHz": 0.185, "highest_NQR_line_MHz": 0.141}, "H9": {"Vzz_1e21_V_per_m2": 2.73, "asymmetry": 0.08, "isotope": "2H", "quadrupole_coupling_size_MHz": 0.189, "highest_NQR_line_MHz": 0.145}, "H10": {"Vzz_1e21_V_per_m2": 2.57, "asymmetry": 0.06, "isotope": "2H", "quadrupole_coupling_size_MHz": 0.177, "highest_NQR_line_MHz": 0.136}, "H11": {"Vzz_1e21_V_per_m2": 2.79, "asymmetry": 0.09, "isotope": "2H", "quadrupole_coupling_size_MHz": 0.193, "highest_NQR_line_MHz": 0.149}, "H12": {"Vzz_1e21_V_per_m2": 2.91, "asymmetry": 0.18, "isotope": "2H", "quadrupole_coupling_size_MHz": 0.201, "highest_NQR_line_MHz": 0.16}, "H13": {"Vzz_1e21_V_per_m2": 2.58, "asymmetry": 0.07, "isotope": "2H", "quadrupole_coupling_size_MHz": 0.178, "highest_NQR_line_MHz": 0.137}, "H14": {"Vzz_1e21_V_per_m2": 2.85, "asymmetry": 0.1, "isotope": "2H", "quadrupole_coupling_size_MHz": 0.197, "highest_NQR_line_MHz": 0.153}, "H15": {"Vzz_1e21_V_per_m2": 2.64, "asymmetry": 0.07, "isotope": "2H", "quadrupole_coupling_size_MHz": 0.182, "highest_NQR_line_MHz": 0.14}, "H16": {"Vzz_1e21_V_per_m2": 2.96, "asymmetry": 0.09, "isotope": "2H", "quadrupole_coupling_size_MHz": 0.204, "highest_NQR_line_MHz": 0.158}, "H17": {"Vzz_1e21_V_per_m2": 2.59, "asymmetry": 0.04, "isotope": "2H", "quadrupole_coupling_size_MHz": 0.179, "highest_NQR_line_MHz": 0.136}, "H18": {"Vzz_1e21_V_per_m2": 2.65, "asymmetry": 0.05, "isotope": "2H", "quadrupole_coupling_size_MHz": 0.183, "highest_NQR_line_MHz": 0.14}, "O": {"Vzz_1e21_V_per_m2": 15.7, "asymmetry": 0.99, "isotope": "17O", "quadrupole_coupling_size_MHz": 9.74, "highest_NQR_line_MHz": 2.58}, "N1": {"Vzz_1e21_V_per_m2": -4.78, "asymmetry": 0.15, "Vzz_axis": "at 88° to its shortest bond (to C)", "isotope": "14N", "quadrupole_coupling_size_MHz": 2.36, "highest_NQR_line_MHz": 1.86}, "N2": {"Vzz_1e21_V_per_m2": -8.04, "asymmetry": 0.06, "Vzz_axis": "at 54° to its shortest bond (to C)", "isotope": "14N", "quadrupole_coupling_size_MHz": 3.98, "highest_NQR_line_MHz": 3.04}, "N3": {"Vzz_1e21_V_per_m2": -4.96, "asymmetry": 0.17, "Vzz_axis": "at 88° to its shortest bond (to C)", "isotope": "14N", "quadrupole_coupling_size_MHz": 2.45, "highest_NQR_line_MHz": 1.94}, "N4": {"Vzz_1e21_V_per_m2": -8.6, "asymmetry": 0.15, "Vzz_axis": "along b", "isotope": "14N", "quadrupole_coupling_size_MHz": 4.25, "highest_NQR_line_MHz": 3.35}, "N5": {"Vzz_1e21_V_per_m2": -7.11, "asymmetry": 0.06, "Vzz_axis": "at 54° to its shortest bond (to C)", "isotope": "14N", "quadrupole_coupling_size_MHz": 3.52, "highest_NQR_line_MHz": 2.69}, "N6": {"Vzz_1e21_V_per_m2": -9.53, "asymmetry": 0.3, "Vzz_axis": "at 53° to its shortest bond (to C)", "isotope": "14N", "quadrupole_coupling_size_MHz": 4.71, "highest_NQR_line_MHz": 3.88}}}, "ground_state": {"method": "r²SCAN+rVV10", "program": "dft", "energy_above_hull_meV_per_atom": 214, "magnetic_order": "none"}, "notes_on_the_results": {"notes": ["By Löwdin's projections, N2's p orbital along the axis of Vzz holds 1.58 electrons, and the two across it 1.16 each on average; N4's p orbital along the axis of Vzz holds 1.59 electrons, and the two across it 1.15 each on average; N6's p orbital along the axis of Vzz holds 1.60 electrons, and the two across it 1.14 each on average. These counts move charge from anions to cations, so they compare only between sites with like neighbours, and to about 0.03 electron. In our tests such counts followed large changes of a gradient, but not always those of about 10%.", "Where the asymmetry is near 1, Vzz's sign and axis say little.", "The remaining notes are on the crystal's structure and ground state.", "Its volume ends 8% smaller than in the measured structure from which it began. The calculation leaves out thermal and zero-point expansion."]}, "run_times": {"this_property": ["r²SCAN+rVV10 single point with electric field gradients (76 atoms, 4×4×4 k-mesh): 24 s on 16 vCPUs (AMD EPYC).", "r²SCAN+rVV10 single point (76 atoms, 4×4×4 k-mesh): 97 s on 16 vCPUs (Intel Xeon).", "Together these used 32 vCPU-minutes."]}}